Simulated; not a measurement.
{"pair": "Ba–W", "atomic_numbers": [56, 74], "series": ["Short-range repulsion between Ba and another atom", "Short-range repulsion between W and another atom"], "about": "The energy of two neutral atoms as they're pushed together, over that of the separate atoms in the same method. It sets how an ion scatters and slows in plasma etching, sputtering and implantation. Each value is that of the lowest electronic state found with the nuclei at rest. A real collision can be too fast to stay in that state, and can eject electrons, and in a solid the neighbours change the last few eV.", "method": "All-electron calculations in PySCF, spin-unrestricted, with scalar relativity (spin-free X2C), Gaussian nuclei, density fitting and no spin–orbit coupling. The basis is Dyall's uncontracted all-electron triple-zeta one, to which we added even-tempered diffuse functions, and d and f functions in its gaps. It has no counterpoise correction. Of the functionals, r²SCAN is the main one, and only ωB97M-V has a term for dispersion.", "search": "At each distance r²SCAN searched the spins and the numbers of filled σ, π, δ and φ orbitals, in the like double-zeta basis, with real orbitals and the symmetry C2v. It moved one electron at a time, tried the neighbouring distances' configurations and orbitals, and tried opposite spins on the two atoms. The other methods ranked up to twelve of its configurations within 2 eV of its lowest, in that basis. Its own lowest few and each of theirs were then run in the triple-zeta basis, where each method gives its lowest. They all start from r²SCAN's orbitals, so they can miss a state that it puts higher or lacks, as where Hartree–Fock would part the two spins further, or slide into another of the same symmetry. No solution's stability was tested, so one may be a saddle point, and too high. For each free atom, up to eight within 2 eV were run in every method. A d-block atom was also run from every high-spin filling of its s and d orbitals, and of their hybrids. Under about 100 eV, Hartree–Fock then made a like search of its own for the pair, and gives the lower of its two results. MP2 and CCSD(T) weren't run on that search's states.", "correlated_methods": "CCSD(T) is unrestricted MP2 in the triple-zeta basis, plus the difference between CCSD(T) and MP2 in the double-zeta one, without its highest empty orbitals. For the pair it's the lowest over the configurations that are lowest in r²SCAN, ωB97M-V or MP2. A run with an amplitude over 0.6 has broken down, and isn't counted, for the pair or for an atom. CCSD(T) also needs the same Hartree–Fock determinant in both bases. So under 100 eV it isn't given where a jump in the difference between their MP2 correlation energies suggests otherwise, as at about 0.2% of points. MP2 and CCSD(T) correlate the outer 36 of the 130 electrons, and are given only at distances where a gap still lies between those and the rest. In MP2 tests of four heavy pairs that freeze shallow shells, that raised the repulsion by up to 4% at 20 to 110 eV, and by up to 16% at a few eV.", "formulas": "ZBL, Kr–C and Molière aren't calculations of this pair. They're the general screened Coulomb formulas that simulators of sputtering and implantation use, with the last two on Firsov's screening length, as in SDTrimSP's manual (Mutzke et al., report IPP 2019-02).", "numerical_checks": "A sample of 89 pairs was searched again, about twice as widely. Atoms with open d shells are the hardest to search, and there is one such atom in 39 of those pairs, and two in 14. Of the sample's 1845 distances, the second search was over 0.05 eV lower at 5 (at worst by 0.08 eV, for Mg–La at 2.2 Å, or 4% of its energy of 2.11 eV), and the first at 4 (at worst by 0.12 eV, for Br–Zr at 2 Å, or 7.1% of its energy of -1.67 eV). At 24 test geometries of 12 pairs, a much finer grid, exact integrals on the same density, and dropping fewer nearly dependent functions each moved r²SCAN's repulsion by at most 0.004 eV, and at most 0.7%.", "lab_check": "This sort of pair hasn't been checked against measurements, which we have only for pairs of noble gases. Pairs of noble gases missed our check against 26 curves of 14 pairs, which were fitted to the scattering of fast beams between 1954 and 1974, and mostly come from one review (Leonas, Sov. Phys. Usp. 15, 266 (1973)). At the middles of those curves, from 0.4 to 78 eV, r²SCAN's closest approach is off by a mean 5.4% (the mark was 5%, the signed mean is +3.7% and the worst 13%), CCSD(T)'s by 5.4% and the ZBL formula's by 9.7%. In its changes between pairs, of a mean 0.61 Å, r²SCAN is off by 21% (the mark was a third), with the right sign in 219 of the 222 over 0.1 Å.", "doubts": ["All the methods lack spin–orbit coupling, which is strong in W. In rough tests of six pairs with W, Pt, Pb or Bi (smeared r²SCAN without spin, in the double-zeta basis), it raised the repulsion by 8 to 48% at 2 to 5 eV, and moved it by up to 5% near 35 eV, and by at most 0.6% over 200 eV. So the last few eV are probably too low, and the free atom's spin needn't be the real one's.", "Some of these results are doubtful; see the notes after them."], "free_atoms_in_r²SCAN": {"Ba": {"spin": 0, "highest_filled_level_eV": -3.21}, "W": {"spin": 6, "highest_filled_level_eV": -4.3}}, "energies_eV": [{"distance_Å": 0.4, "r²SCAN": 8688.4, "LDA": 8667.9, "PBE0": 8683.9, "ωB97M-V": 8688.2, "Hartree–Fock": 8698.3, "MP2": 8696.7, "CCSD(T)": 8697.4, "ZBL": 9810.4, "Kr–C": 8490.5, "Molière": 10327.9}, {"distance_Å": 0.45, "r²SCAN": 6010.8, "LDA": 5994.3, "PBE0": 6008.3, "ωB97M-V": 6011.8, "Hartree–Fock": 6022.3, "ZBL": 6901.8, "Kr–C": 5894.0, "Molière": 7446.3}, {"distance_Å": 0.5, "r²SCAN": 4308.0, "LDA": 4294.0, "PBE0": 4306.6, "ωB97M-V": 4309.7, "Hartree–Fock": 4321.3, "ZBL": 4967.4, "Kr–C": 4185.1, "Molière": 5449.1}, {"distance_Å": 0.6, "r²SCAN": 2370.1, "LDA": 2358.4, "PBE0": 2370.1, "ωB97M-V": 2372.7, "Hartree–Fock": 2387.9, "ZBL": 2712.6, "Kr–C": 2225.5, "Molière": 3012.1}, {"distance_Å": 0.7, "r²SCAN": 1359.8, "LDA": 1350.9, "PBE0": 1361.0, "ωB97M-V": 1362.9, "Hartree–Fock": 1377.8, "ZBL": 1561.8, "Kr–C": 1247.9, "Molière": 1715.6}, {"distance_Å": 0.8, "r²SCAN": 806.8, "LDA": 798.9, "PBE0": 808.0, "ωB97M-V": 809.1, "Hartree–Fock": 824.4, "MP2": 810.2, "CCSD(T)": 814.7, "ZBL": 935.7, "Kr–C": 726.4, "Molière": 998.0}, {"distance_Å": 0.9, "r²SCAN": 498.7, "LDA": 492.2, "PBE0": 500.0, "ωB97M-V": 500.7, "Hartree–Fock": 514.4, "MP2": 501.3, "CCSD(T)": 505.0, "ZBL": 578.6, "Kr–C": 434.3, "Molière": 589.8}, {"distance_Å": 1.0, "r²SCAN": 316.1, "LDA": 310.4, "PBE0": 317.2, "ωB97M-V": 317.7, "Hartree–Fock": 330.1, "MP2": 318.0, "CCSD(T)": 321.2, "ZBL": 367.6, "Kr–C": 264.7, "Molière": 353.0}, {"distance_Å": 1.1, "r²SCAN": 203.1, "LDA": 198.3, "PBE0": 204.0, "ωB97M-V": 204.4, "Hartree–Fock": 215.2, "MP2": 204.4, "CCSD(T)": 207.0, "ZBL": 239.2, "Kr–C": 163.7, "Molière": 213.4}, {"distance_Å": 1.2, "r²SCAN": 132.9, "LDA": 128.8, "PBE0": 133.7, "ωB97M-V": 134.2, "Hartree–Fock": 143.6, "MP2": 133.9, "CCSD(T)": 136.2, "ZBL": 159.0, "Kr–C": 102.4, "Molière": 130.1}, {"distance_Å": 1.3, "r²SCAN": 86.72, "LDA": 83.29, "PBE0": 87.46, "ωB97M-V": 88.06, "Hartree–Fock": 96.28, "MP2": 87.33, "CCSD(T)": 89.41, "ZBL": 107.7, "Kr–C": 64.56, "Molière": 79.83}, {"distance_Å": 1.4, "r²SCAN": 56.76, "LDA": 53.8, "PBE0": 57.35, "ωB97M-V": 57.77, "Hartree–Fock": 64.98, "MP2": 56.99, "CCSD(T)": 58.84, "ZBL": 74.28, "Kr–C": 41.01, "Molière": 49.29}, {"distance_Å": 1.5, "r²SCAN": 36.71, "LDA": 34.02, "PBE0": 37.09, "ωB97M-V": 37.33, "Hartree–Fock": 43.95, "MP2": 36.71, "CCSD(T)": 38.28, "ZBL": 52.03, "Kr–C": 26.19, "Molière": 30.59}, {"distance_Å": 1.6, "r²SCAN": 23.11, "LDA": 20.73, "PBE0": 23.46, "ωB97M-V": 23.7, "Hartree–Fock": 29.81, "MP2": 22.92, "CCSD(T)": 24.39, "ZBL": 36.97, "Kr–C": 16.82, "Molière": 19.07}, {"distance_Å": 1.8, "r²SCAN": 8.337, "LDA": 6.376, "PBE0": 8.648, "ωB97M-V": 8.875, "Hartree–Fock": 14.2, "MP2": 7.985, "CCSD(T)": 9.156, "ZBL": 19.34, "Kr–C": 7.012, "Molière": 7.496}, {"distance_Å": 2.0, "r²SCAN": 2.378, "LDA": 0.698, "PBE0": 2.678, "ωB97M-V": 2.859, "Hartree–Fock": 7.133, "MP2": 2.155, "CCSD(T)": 2.951, "ZBL": 10.51, "Kr–C": 2.962, "Molière": 2.983}, {"distance_Å": 2.2, "r²SCAN": 0.196, "LDA": -1.126, "PBE0": 0.47, "ωB97M-V": 0.701, "Hartree–Fock": 4.036, "MP2": 0.589, "CCSD(T)": 0.688, "ZBL": 5.875, "Kr–C": 1.264, "Molière": 1.199}, {"distance_Å": 2.4, "r²SCAN": -0.782, "LDA": -1.917, "PBE0": -0.482, "ωB97M-V": -0.264, "Hartree–Fock": 2.414, "MP2": -0.234, "CCSD(T)": -0.285, "ZBL": 3.355, "Kr–C": 0.544, "Molière": 0.486}, {"distance_Å": 2.6, "r²SCAN": -1.147, "LDA": -2.135, "PBE0": -0.832, "ωB97M-V": -0.587, "Hartree–Fock": 1.24, "MP2": -0.561, "CCSD(T)": -0.606, "ZBL": 1.945, "Kr–C": 0.236, "Molière": 0.198}], "closest_approach": {"about": "The turning point of a head-on collision with that energy in the centre-of-mass frame, by interpolating each method's energies.", "values": [{"energy_eV": 1, "distance_Å": {"r²SCAN": 2.105, "LDA": 1.98, "PBE0": 2.133, "ωB97M-V": 2.16, "MP2": 2.13, "CCSD(T)": 2.16, "ZBL": 2.85, "Kr–C": 2.255, "Molière": 2.24}, "formulas'_errors_in_%_of_r²SCAN's_distance": {"ZBL": 35.4, "Kr–C": 7.1, "Molière": 6.4}, "of_the_methods_but_Hartree–Fock": {"spread_in_%_of_r²SCAN's_distance": 8.5, "against_ZBL": "all stop the atoms closer together"}}, {"energy_eV": 3, "distance_Å": {"r²SCAN": 1.966, "LDA": 1.893, "PBE0": 1.982, "ωB97M-V": 1.992, "Hartree–Fock": 2.318, "MP2": 1.949, "CCSD(T)": 1.997, "ZBL": 2.441, "Kr–C": 1.997, "Molière": 1.999}, "formulas'_errors_in_%_of_r²SCAN's_distance": {"ZBL": 24.1, "Kr–C": 1.6, "Molière": 1.6}, "of_the_methods_but_Hartree–Fock": {"spread_in_%_of_r²SCAN's_distance": 5.3, "against_ZBL": "all stop the atoms closer together"}}, {"energy_eV": 10, "distance_Å": {"r²SCAN": 1.766, "LDA": 1.729, "PBE0": 1.772, "ωB97M-V": 1.777, "Hartree–Fock": 1.899, "MP2": 1.76, "CCSD(T)": 1.783, "ZBL": 2.017, "Kr–C": 1.718, "Molière": 1.738}, "formulas'_errors_in_%_of_r²SCAN's_distance": {"ZBL": 14.2, "Kr–C": -2.7, "Molière": -1.6}, "of_the_methods_but_Hartree–Fock": {"spread_in_%_of_r²SCAN's_distance": 3.0, "against_ZBL": "all stop the atoms closer together"}}, {"energy_eV": 30, "distance_Å": {"r²SCAN": 1.544, "LDA": 1.526, "PBE0": 1.547, "ωB97M-V": 1.549, "Hartree–Fock": 1.598, "MP2": 1.544, "CCSD(T)": 1.555, "ZBL": 1.663, "Kr–C": 1.47, "Molière": 1.504}, "formulas'_errors_in_%_of_r²SCAN's_distance": {"ZBL": 7.7, "Kr–C": -4.8, "Molière": -2.6}, "of_the_methods_but_Hartree–Fock": {"spread_in_%_of_r²SCAN's_distance": 1.9, "against_ZBL": "all stop the atoms closer together"}}, {"energy_eV": 100, "distance_Å": {"r²SCAN": 1.267, "LDA": 1.258, "PBE0": 1.268, "ωB97M-V": 1.27, "Hartree–Fock": 1.29, "MP2": 1.268, "CCSD(T)": 1.273, "ZBL": 1.32, "Kr–C": 1.205, "Molière": 1.254}, "formulas'_errors_in_%_of_r²SCAN's_distance": {"ZBL": 4.2, "Kr–C": -4.9, "Molière": -1.0}, "of_the_methods_but_Hartree–Fock": {"spread_in_%_of_r²SCAN's_distance": 1.2, "against_ZBL": "all stop the atoms closer together"}}, {"energy_eV": 300, "distance_Å": {"r²SCAN": 1.012, "LDA": 1.008, "PBE0": 1.012, "ωB97M-V": 1.013, "Hartree–Fock": 1.022, "MP2": 1.013, "CCSD(T)": 1.015, "ZBL": 1.047, "Kr–C": 0.974, "Molière": 1.032}, "formulas'_errors_in_%_of_r²SCAN's_distance": {"ZBL": 3.5, "Kr–C": -3.7, "Molière": 2.0}, "of_the_methods_but_Hartree–Fock": {"spread_in_%_of_r²SCAN's_distance": 0.8, "against_ZBL": "all stop the atoms closer together"}}, {"energy_eV": 1000, "distance_Å": {"r²SCAN": 0.758, "LDA": 0.756, "PBE0": 0.758, "ωB97M-V": 0.758, "Hartree–Fock": 0.761, "ZBL": 0.787, "Kr–C": 0.74, "Molière": 0.8}, "formulas'_errors_in_%_of_r²SCAN's_distance": {"ZBL": 3.8, "Kr–C": -2.3, "Molière": 5.5}, "of_the_methods_but_Hartree–Fock": {"spread_in_%_of_r²SCAN's_distance": 0.3, "against_ZBL": "all stop the atoms closer together"}}, {"energy_eV": 3000, "distance_Å": {"r²SCAN": 0.559, "LDA": 0.559, "PBE0": 0.559, "ωB97M-V": 0.559, "Hartree–Fock": 0.56, "ZBL": 0.583, "Kr–C": 0.551, "Molière": 0.601}, "formulas'_errors_in_%_of_r²SCAN's_distance": {"ZBL": 4.2, "Kr–C": -1.4, "Molière": 7.4}, "of_the_methods_but_Hartree–Fock": {"spread_in_%_of_r²SCAN's_distance": 0.2, "against_ZBL": "all stop the atoms closer together"}}]}, "momentum_transfer_cross_section": {"about": "The classical scattering integral of 1 − cos θ over the impact area, at that energy in the centre-of-mass frame, by our own quadrature. A calculated curve counts only where it's positive, so the pair's attraction is left out. The nuclear stopping is the energy that the moving atom loses to one at rest, integrated over the impact area, and so is that area times half its loss in a head-on collision. It's for the elements' mean masses, and leaves out electronic stopping.", "values": [{"energy_eV": 100, "area_Å²": {"r²SCAN": 5.74, "LDA": 5.66, "PBE0": 5.75, "ωB97M-V": 5.76, "MP2": 5.75, "CCSD(T)": 5.8, "ZBL": 6.27, "Kr–C": 5.13, "Molière": 5.49}, "formulas'_errors_in_%_of_r²SCAN's_area": {"ZBL": 9.2, "Kr–C": -10.6, "Molière": -4.4}, "nuclear_stopping": {"Ba on W": {"energy_in_the_laboratory_eV": 175, "eV_Å²": {"r²SCAN": 491.0, "ZBL": 536.0}}, "W on Ba": {"energy_in_the_laboratory_eV": 234, "eV_Å²": {"r²SCAN": 657.0, "ZBL": 717.0}}}}, {"energy_eV": 300, "area_Å²": {"r²SCAN": 3.76, "LDA": 3.73, "PBE0": 3.77, "ωB97M-V": 3.77, "MP2": 3.78, "CCSD(T)": 3.79, "ZBL": 4.0, "Kr–C": 3.44, "Molière": 3.8}, "formulas'_errors_in_%_of_r²SCAN's_area": {"ZBL": 6.4, "Kr–C": -8.7, "Molière": 1.0}, "nuclear_stopping": {"Ba on W": {"energy_in_the_laboratory_eV": 524, "eV_Å²": {"r²SCAN": 966.0, "ZBL": 1030.0}}, "W on Ba": {"energy_in_the_laboratory_eV": 702, "eV_Å²": {"r²SCAN": 1290.0, "ZBL": 1380.0}}}}, {"energy_eV": 1000, "area_Å²": {"r²SCAN": 2.17, "LDA": 2.16, "PBE0": 2.17, "ωB97M-V": 2.17, "ZBL": 2.32, "Kr–C": 2.05, "Molière": 2.36}, "formulas'_errors_in_%_of_r²SCAN's_area": {"ZBL": 7.0, "Kr–C": -5.6, "Molière": 8.7}, "nuclear_stopping": {"Ba on W": {"energy_in_the_laboratory_eV": 1747, "eV_Å²": {"r²SCAN": 1860.0, "ZBL": 1990.0}}, "W on Ba": {"energy_in_the_laboratory_eV": 2339, "eV_Å²": {"r²SCAN": 2490.0, "ZBL": 2660.0}}}}, {"energy_eV": 3000, "area_Å²": {"r²SCAN": 1.22, "LDA": 1.22, "PBE0": 1.22, "ωB97M-V": 1.22, "ZBL": 1.32, "Kr–C": 1.18, "Molière": 1.39}, "formulas'_errors_in_%_of_r²SCAN's_area": {"ZBL": 7.7, "Kr–C": -3.7, "Molière": 13.9}, "nuclear_stopping": {"Ba on W": {"energy_in_the_laboratory_eV": 5241, "eV_Å²": {"r²SCAN": 3140.0, "ZBL": 3380.0}}, "W on Ba": {"energy_in_the_laboratory_eV": 7016, "eV_Å²": {"r²SCAN": 4200.0, "ZBL": 4530.0}}}}]}, "electronic_states": {"about": "In r²SCAN. The screening is the energy as a share of the bare nuclei's repulsion. The spin is the excess of electrons with one spin over those with the other, or 2S. Where S² is well over S(S + 1), the determinant mixes several spin states, and its spin needn't be the true ground state's. Other methods' spins are given where their lowest configuration's differs. A dipole is positive if the second atom's end is. The next configuration's energy is over the lowest's, and is given only where one that was run lies within 1 eV. It has to differ in its numbers of σ, π, δ or φ electrons, or of doubly filled orbitals.", "values": [{"distance_Å": 0.4, "screening": 0.0582, "electrons": "46 σ, 52 π, 24 δ, 8 φ", "spin": 0, "S²": 0.0, "highest_filled_level_eV": -3.67, "dipole_D": 0.48, "spin_in_other_methods": {"Hartree–Fock": 2}, "next_configuration_eV": 0.26, "starts_tried": 7}, {"distance_Å": 0.45, "screening": 0.0453, "electrons": "46 σ, 52 π, 24 δ, 8 φ", "spin": 0, "S²": 0.0, "highest_filled_level_eV": -5.37, "dipole_D": -0.4, "starts_tried": 8}, {"distance_Å": 0.5, "screening": 0.0361, "electrons": "46 σ, 52 π, 24 δ, 8 φ", "spin": 0, "S²": 0.0, "highest_filled_level_eV": -5.36, "dipole_D": -0.83, "starts_tried": 9}, {"distance_Å": 0.6, "screening": 0.0238, "electrons": "46 σ, 52 π, 24 δ, 8 φ", "spin": 0, "S²": 0.0, "highest_filled_level_eV": -1.43, "dipole_D": -1.9, "spin_in_other_methods": {"Hartree–Fock": 2}, "next_configuration_eV": 0.93, "starts_tried": 19}, {"distance_Å": 0.7, "screening": 0.016, "electrons": "46 σ, 54 π, 24 δ, 6 φ", "spin": 2, "S²": 3.01, "highest_filled_level_eV": -3.27, "dipole_D": -5.81, "spin_in_other_methods": {"LDA": 4, "PBE0": 4, "ωB97M-V": 4, "Hartree–Fock": 4}, "next_configuration_eV": 0.04, "starts_tried": 27}, {"distance_Å": 0.8, "screening": 0.0108, "electrons": "46 σ, 56 π, 24 δ, 4 φ", "spin": 0, "S²": 0.0, "highest_filled_level_eV": -4.34, "dipole_D": -6.1, "starts_tried": 18}, {"distance_Å": 0.9, "screening": 0.00752, "electrons": "46 σ, 56 π, 24 δ, 4 φ", "spin": 0, "S²": 0.0, "highest_filled_level_eV": -4.61, "dipole_D": -5.81, "starts_tried": 9}, {"distance_Å": 1.0, "screening": 0.0053, "electrons": "46 σ, 56 π, 24 δ, 4 φ", "spin": 0, "S²": 0.0, "highest_filled_level_eV": -4.48, "dipole_D": -4.65, "starts_tried": 8}, {"distance_Å": 1.1, "screening": 0.00374, "electrons": "46 σ, 56 π, 24 δ, 4 φ", "spin": 0, "S²": 0.0, "highest_filled_level_eV": -4.49, "dipole_D": -3.22, "starts_tried": 9}, {"distance_Å": 1.2, "screening": 0.00267, "electrons": "47 σ, 55 π, 24 δ, 4 φ", "spin": 2, "S²": 2.01, "highest_filled_level_eV": -4.17, "dipole_D": -1.68, "spin_in_other_methods": {"ωB97M-V": 0, "Hartree–Fock": 0, "CCSD(T)": 0}, "next_configuration_eV": 0.34, "starts_tried": 17}, {"distance_Å": 1.3, "screening": 0.00189, "electrons": "48 σ, 54 π, 24 δ, 4 φ", "spin": 2, "S²": 2.01, "highest_filled_level_eV": -4.49, "dipole_D": -1.08, "next_configuration_eV": 0.69, "starts_tried": 19}, {"distance_Å": 1.4, "screening": 0.00133, "electrons": "48 σ, 54 π, 24 δ, 4 φ", "spin": 2, "S²": 2.01, "highest_filled_level_eV": -3.57, "dipole_D": -1.25, "next_configuration_eV": 0.02, "starts_tried": 19}, {"distance_Å": 1.5, "screening": 0.000923, "electrons": "48 σ, 56 π, 22 δ, 4 φ", "spin": 0, "S²": 1.01, "highest_filled_level_eV": -4.0, "dipole_D": -0.82, "spin_in_other_methods": {"LDA": 2, "PBE0": 2, "ωB97M-V": 2, "Hartree–Fock": 2, "MP2": 2, "CCSD(T)": 2}, "next_configuration_eV": 0.03, "starts_tried": 19}, {"distance_Å": 1.6, "screening": 0.00062, "electrons": "48 σ, 56 π, 22 δ, 4 φ", "spin": 0, "S²": 1.01, "highest_filled_level_eV": -3.81, "dipole_D": -0.94, "spin_in_other_methods": {"LDA": 2, "PBE0": 2, "ωB97M-V": 2, "Hartree–Fock": 2, "MP2": 2, "CCSD(T)": 2}, "next_configuration_eV": 0.45, "starts_tried": 20}, {"distance_Å": 1.8, "screening": 0.000251, "electrons": "48 σ, 56 π, 22 δ, 4 φ", "spin": 0, "S²": 1.01, "highest_filled_level_eV": -3.58, "dipole_D": -1.77, "spin_in_other_methods": {"LDA": 2, "PBE0": 2, "ωB97M-V": 2, "Hartree–Fock": 4, "MP2": 2, "CCSD(T)": 2}, "next_configuration_eV": 0.66, "starts_tried": 21}, {"distance_Å": 2.0, "screening": 7.97e-05, "electrons": "48 σ, 56 π, 22 δ, 4 φ", "spin": 0, "S²": 1.01, "highest_filled_level_eV": -3.23, "dipole_D": -3.31, "spin_in_other_methods": {"LDA": 2, "PBE0": 2, "ωB97M-V": 2, "Hartree–Fock": 4, "CCSD(T)": 2}, "next_configuration_eV": 0.4, "starts_tried": 28}, {"distance_Å": 2.2, "screening": 7.23e-06, "electrons": "49 σ, 55 π, 22 δ, 4 φ", "spin": 4, "S²": 6.1, "highest_filled_level_eV": -3.29, "dipole_D": -6.0, "spin_in_other_methods": {"MP2": 2}, "next_configuration_eV": 0.17, "starts_tried": 22}, {"distance_Å": 2.4, "screening": -3.14e-05, "electrons": "49 σ, 55 π, 22 δ, 4 φ", "spin": 4, "S²": 6.14, "highest_filled_level_eV": -3.01, "dipole_D": -6.44, "spin_in_other_methods": {"Hartree–Fock": 6, "MP2": 2}, "next_configuration_eV": 0.27, "starts_tried": 23}, {"distance_Å": 2.6, "screening": -5e-05, "electrons": "49 σ, 55 π, 22 δ, 4 φ", "spin": 4, "S²": 6.23, "highest_filled_level_eV": -2.62, "dipole_D": -6.43, "spin_in_other_methods": {"Hartree–Fock": 6, "MP2": 6}, "next_configuration_eV": 0.22, "starts_tried": 23}]}, "convergence_with_the_basis": [{"distance_Å": 0.6, "r²SCAN_eV": {"double_zeta": 2412.0, "triple_zeta": 2370.1, "quadruple_zeta": 2353.7}, "triple_over_quadruple_in_%": 0.7}, {"distance_Å": 1.0, "r²SCAN_eV": {"double_zeta": 324.9, "triple_zeta": 316.1, "quadruple_zeta": 312.9}, "triple_over_quadruple_in_%": 1.0}, {"distance_Å": 1.5, "r²SCAN_eV": {"double_zeta": 37.61, "triple_zeta": 36.71, "quadruple_zeta": 36.21}, "triple_over_quadruple_in_%": 1.4}, {"distance_Å": 2.0, "r²SCAN_eV": {"double_zeta": 2.781, "triple_zeta": 2.378, "quadruple_zeta": 2.297}, "triple_over_quadruple_in_%": 3.5}], "against_VASP": {"about": "How close VASP's PAW files can come. These are other runs than those above: r²SCAN without spin and with Fermi smearing of 0.3 eV, for the pair and its atoms, so that both codes treat spin and occupations alike. The values are free energies. VASP had its PBE-made files, a cubic box of 11 Å and the stated cutoff. Its error is against PySCF with all electrons, and includes those of its frozen cores, its overlapping spheres, its cutoff and its box, and that of PySCF's basis. The box's reached 3.5% in tests with Cs, at 3 eV. VASP's error is given as a percentage only where the all-electron repulsion is over 3 eV. A null is a run that didn't converge or finish, as VASP's may not where its spheres overlap far.", "values": [{"distance_Å": 1.1, "all_electrons_eV": 200.7, "VASP_eV": {"Ba_sv and W at 400 eV": 139.9, "Ba_sv and W_sv at 400 eV": 221.5, "Ba_sv_GW and W_sv_GW at 900 eV": 196.5}, "error_in_%": {"Ba_sv and W at 400 eV": -30.3, "Ba_sv and W_sv at 400 eV": 10.4, "Ba_sv_GW and W_sv_GW at 900 eV": -2.1}}, {"distance_Å": 1.2, "all_electrons_eV": 130.2, "VASP_eV": {"Ba_sv and W at 400 eV": 103.9, "Ba_sv and W_sv at 400 eV": 155.0, "Ba_sv_GW and W_sv_GW at 900 eV": 131.2}, "error_in_%": {"Ba_sv and W at 400 eV": -20.2, "Ba_sv and W_sv at 400 eV": 19.0, "Ba_sv_GW and W_sv_GW at 900 eV": 0.7}}, {"distance_Å": 1.3, "all_electrons_eV": 84.26, "VASP_eV": {"Ba_sv and W at 400 eV": 76.81, "Ba_sv and W_sv at 400 eV": 106.4, "Ba_sv_GW and W_sv_GW at 900 eV": 86.13}, "error_in_%": {"Ba_sv and W at 400 eV": -8.8, "Ba_sv and W_sv at 400 eV": 26.2, "Ba_sv_GW and W_sv_GW at 900 eV": 2.2}}, {"distance_Å": 1.4, "all_electrons_eV": 54.01, "VASP_eV": {"Ba_sv and W at 400 eV": 55.47, "Ba_sv and W_sv at 400 eV": 71.16, "Ba_sv_GW and W_sv_GW at 900 eV": 55.62}, "error_in_%": {"Ba_sv and W at 400 eV": 2.7, "Ba_sv and W_sv at 400 eV": 31.8, "Ba_sv_GW and W_sv_GW at 900 eV": 3.0}}, {"distance_Å": 1.5, "all_electrons_eV": 34.01, "VASP_eV": {"Ba_sv and W at 400 eV": 38.49, "Ba_sv and W_sv at 400 eV": 46.12, "Ba_sv_GW and W_sv_GW at 900 eV": 35.06}, "error_in_%": {"Ba_sv and W at 400 eV": 13.2, "Ba_sv and W_sv at 400 eV": 35.6, "Ba_sv_GW and W_sv_GW at 900 eV": 3.1}}, {"distance_Å": 1.6, "all_electrons_eV": 20.69, "VASP_eV": {"Ba_sv and W at 400 eV": 25.48, "Ba_sv and W_sv at 400 eV": 28.76, "Ba_sv_GW and W_sv_GW at 900 eV": 21.31}, "error_in_%": {"Ba_sv and W at 400 eV": 23.1, "Ba_sv and W_sv at 400 eV": 39.0, "Ba_sv_GW and W_sv_GW at 900 eV": 3.0}}, {"distance_Å": 1.8, "all_electrons_eV": 6.07, "VASP_eV": {"Ba_sv and W at 400 eV": 9.202, "Ba_sv and W_sv at 400 eV": 9.528, "Ba_sv_GW and W_sv_GW at 900 eV": 6.277}, "error_in_%": {"Ba_sv and W at 400 eV": 51.6, "Ba_sv and W_sv at 400 eV": 57.0, "Ba_sv_GW and W_sv_GW at 900 eV": 3.4}}, {"distance_Å": 2.0, "all_electrons_eV": 0.049, "VASP_eV": {"Ba_sv and W at 400 eV": 1.686, "Ba_sv and W_sv at 400 eV": 1.702, "Ba_sv_GW and W_sv_GW at 900 eV": 0.137}}, {"distance_Å": 2.2, "all_electrons_eV": -2.144, "VASP_eV": {"Ba_sv and W at 400 eV": -1.314, "Ba_sv and W_sv at 400 eV": -1.278, "Ba_sv_GW and W_sv_GW at 900 eV": -2.097}}, {"distance_Å": 2.4, "all_electrons_eV": -2.827, "VASP_eV": {"Ba_sv and W at 400 eV": -2.409, "Ba_sv and W_sv at 400 eV": -2.357, "Ba_sv_GW and W_sv_GW at 900 eV": -2.791}}]}, "notes_on_the_results": {"doubts": ["At 2, 2.2, 2.4, 2.6 Å a coupled-cluster amplitude is over 0.25, so one determinant describes the pair poorly, and MP2 and CCSD(T) are less sure there."]}, "run_times": ["a free atom's levels in PySCF, in r²SCAN and then Hartree–Fock, to choose its frozen core, 2 runs (1 atoms): 6 to 18 s each on 16 vCPUs (AMD EPYC).", "all-electron runs of a free atom in PySCF: a search of its configurations in r²SCAN, and then LDA, PBE0, ωB97M-V, Hartree–Fock, MP2 and CCSD(T), 2 runs (1 atoms): 113 to 366 s each on 16 vCPUs (AMD EPYC, Intel Xeon).", "all-electron runs of the pair at each distance in PySCF: a search of its configurations in r²SCAN, and then LDA, PBE0, ωB97M-V, Hartree–Fock, MP2 and CCSD(T) (2 atoms): 23,288 s on 32 vCPUs (Intel Xeon).", "a search of the pair's configurations, in all-electron Hartree–Fock in PySCF (2 atoms): 9,379 s on 32 vCPUs (Intel Xeon).", "all-electron runs of a free atom in PySCF, from each high-spin filling of its s and d orbitals: r²SCAN, LDA, PBE0, ωB97M-V, Hartree–Fock, MP2 and CCSD(T) (1 atoms): 236 s on 16 vCPUs (Intel Xeon).", "all-electron r²SCAN single points without spin in PySCF, of the pair and its atoms (2 atoms): 452 s on 16 vCPUs (AMD EPYC)."]}